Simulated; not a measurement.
{"formula": "Zn2TiO4", "space_group": "Fd-3m", "property": "elastic stiffness", "method": {"name": "r²SCAN, from the stresses under strains of about 1% with the atoms relaxed, at 0 K", "program": "dft", "known_error": "In our tests of r²SCAN on semiconductors and insulators without moments, the bulk modulus was typically 6% from the measured one (167 crystals), and the shear modulus 4%, mostly too high (57)."}, "notes": ["The constants are the independent ones, in Voigt's notation.", "The first three moduli are a polycrystal's, as Hill's means of Reuss's and Voigt's bounds, and they give the sound speeds and the Debye temperature. The hydrostatic bulk modulus is a single crystal's, in the limit of zero pressure. The minimum conductivity is Cahill's estimate of what vibrations alone would carry in the same solid fully disordered, at high temperature, and isn't the crystal's.", "An elastically stable crystal can still have unstable vibrations.", "The remaining notes are on the crystal's structure and ground state.", "In a wide-gap oxide of Ti, V, Nb, Ta, Mo or W, the gap in r²SCAN is typically 0 to 15% below the measured edge of absorption, by our tests."], "caution": "The crystal's structure or ground state is in some doubt; see the notes after the results.", "structure": {"origin_choice": 2, "cell": {"a": 8.436}, "sites": [["Zn", "16c", 0, 0, 0], ["Ti", "8b", 0.375, 0.375, 0.375], ["O", "32e", 0.2491, 0.2491, 0.2491]], "relaxed_in": "r²SCAN", "starting_structure": "a calculated one from the Open Quantum Materials Database"}, "values": {"bulk_modulus_GPa": 185, "shear_modulus_GPa": 63.9, "young_modulus_GPa": 172, "poisson_ratio": 0.35, "elastically_stable": true, "elastic_constants_GPa": {"C11": 245, "C12": 155, "C44": 80.9}, "density_g_per_cm3": 5.37, "hydrostatic_bulk_modulus_GPa": 185, "bulk_modulus_bounds_GPa": [185, 185], "shear_modulus_bounds_GPa": [61.3, 66.5], "universal_anisotropy_index": 0.43, "bulk_over_shear_modulus": 2.9, "young_moduli_along_x_y_z_GPa": [125, 125, 125], "linear_compressibilities_along_x_y_z_per_TPa": [1.8, 1.8, 1.8], "longitudinal_sound_speed_km_per_s": 7.1, "transverse_sound_speed_km_per_s": 3.45, "mean_sound_speed_km_per_s": 3.88, "debye_temperature_K": 523, "minimum_lattice_thermal_conductivity_W_per_m_K": 1.6}, "measured": ["Measured on Zn2TiO4 (alloy, Fd-3m): bulk modulus 162 GPa (synchrotron XRD in a diamond-anvil cell).", "Measured: density 5.12 g/cm³ (spinel).", "Measured: density 5.33 g/cm³ (spinel, X-ray density)."], "ground_state": {"method": "r²SCAN", "program": "dft", "energy_above_hull_meV_per_atom": 52, "magnetic_order": "none"}, "notes_on_the_results": {"notes": ["The remaining notes are on the crystal's structure and ground state.", "Another structure of this formula, a measured one (COD 1544334) in space group P4_322, lies 39 meV per atom below the crystal."]}, "run_times": {"this_property": ["r²SCAN relaxation in a fixed cell for the elastic constants, 2 runs (14 atoms, 5×5×5 k-mesh): 7 s (4 steps) and 11 s (5 steps) on 16 vCPUs (AMD EPYC)."]}}